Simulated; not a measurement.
{"formula": "CdMnS2", "space_group": "P3m1", "property": "relaxed structure and formation energy", "method": {"name": "r²SCAN", "program": "dft", "known_error": "On compounds other than oxides and halides in our tests, it missed measured formation enthalpies by 0.06 eV per atom and volumes by 1.6% on average. Its competing phases and elements may have used any of our builds. Put on one zero, their energies agreed within 0.13 meV per atom in nine of ten, but about one magnetic run in fifty ended in another state."}, "notes": ["A learned potential took the relaxation's first steps, and DFT finished it. No distortion of lower symmetry was looked for, except any that an order of spins or orbitals brings, so the crystal may be unstable against one.", "The hull is built from a list of measured and predicted phases of these elements, in the same method. Most of those were relaxed by a learned potential and then loosely by DFT, which in a few left the potential's cell as it was.", "In our tests the cohesive energies of 22 transition metals missed by 0.4 eV per atom on average, and a compound carries its elements' errors in proportion.", "A label such as S1 counts that element's sites, in the structure's order.", "The formation energy is relative to hcp Cd, antiferromagnetic δ-Mn (lower in r²SCAN than its usual form) and orthorhombic S₈.", "The relaxed crystal is itself among the listed phases, one from the Materials Project.", "Its gap is called direct or indirect in the zone of the magnetic cell, which is 4 times as large as the crystal's primitive cell and folds its bands.", "r²SCAN can choose the wrong magnetic order, or give one to a crystal that really has none."], "caution": "Some of these results are doubtful; see the notes after them.", "values": {"formation_energy_eV_per_atom": -0.946, "energy_above_hull_meV_per_atom": 19, "cohesive_energy_eV_per_atom": 3.5, "band_gap_eV": 2.06, "gap_is_direct": false, "least_direct_gap_eV": 2.14, "density_g_per_cm3": 4.1, "volume_Å3_per_atom": 23.46, "magnetic_order": "antiferromagnetic", "kind_of_order_is_decided_in_this_method": true, "net_moment_μB_per_formula_unit": 0.0, "dimensions_of_bonding": 3, "is_polar": true, "nearest_neighbours_Å": {"Mn–S": 2.41, "Cd–S": 2.52}, "neighbours": {"Cd": "4 S (3 at 2.52 and 1 at 2.55 Å) [CdS₄ tetrahedron]", "Mn": "4 S (1 at 2.41 and 3 at 2.44 Å) [MnS₄ tetrahedron]", "S1": "3 Mn at 2.44 Å and 1 Cd at 2.55 Å", "S2": "1 Mn at 2.41 Å and 3 Cd at 2.52 Å"}, "lowest_mixture_of_other_formulas": [{"formula": "CdS", "space_group": "P6_3mc", "share_of_atoms": 0.5, "formation_energy_eV_per_atom": -0.81, "structure_is_from": "the Materials Project"}, {"formula": "MnS", "space_group": "F-43m", "share_of_atoms": 0.5, "formation_energy_eV_per_atom": -1.12, "structure_is_from": "the Materials Project"}], "energy_above_that_mixture_meV_per_atom": 19}, "measured": ["Measured on Mn0.5Cd0.5S (alloy): optical gap 2.24 eV (powder, direct-gap plot, (αhν)^2, diffuse reflectance Tauc plot)."], "structure": {"cell": {"a": 4.047, "c": 6.617}, "sites": [["Cd", "1a", 0, 0, 0], ["Mn", "1b", "1/3", "2/3", 0.4921], ["S", "1a", 0, 0, 0.3847], ["S", "1b", "1/3", "2/3", 0.857]], "relaxed_in": "r²SCAN", "before_relaxation": {"source": "a calculated one from the Materials Project", "space_group": "P3m1", "cell": {"a": 4.081, "c": 6.612}, "sites": [["Cd", "1a", 0, 0, 0], ["Mn", "1b", "1/3", "2/3", 0.4942], ["S", "1a", 0, 0, 0.385], ["S", "1b", "1/3", "2/3", 0.86]]}}, "notes_on_the_results": {"notes": ["Through its 4 S, Cd shares corners with 6 Cd (Cd–S–Cd 107°) and 6 Mn. Through its 4 S, Mn shares corners with 6 Cd and 6 Mn (Mn–S–Mn 112°).", "The MnS in the mixture lies 45 meV per atom below its usual form, which is in space group Fm-3m (COD 9008675).", "Another structure of this formula, one from the Materials Project in space group R3m, lies 2 meV per atom above the crystal, which counts as a tie, and has nearly the same volume.", "A non-collinear magnetic order, of which none was calculated, is likely to be lower.", "In its magnetic order, a distortion strains the crystal by up to 0.2% and shifts atoms by up to 0.01 Å, which is averaged out in the structure that is given. Before that averaging, Mn has 4 S (1 at 2.41, 1 at 2.43 and 2 at 2.45 Å).", "Without a U, the gap in r²SCAN of a compound with moments on an open d shell can be several times too narrow."]}, "run_times": {"relaxation_and_ground_state": ["The learned potential PET-OMat, first guess at the structure, which DFT may not use (4 atoms): 17 s on 4 vCPUs (Intel Xeon).", "r²SCAN single point, 9 runs (spin-polarised): from 3 s (4 atoms, 75 k-points, light settings) to 15 s (4 atoms, 450 k-points) on 4 vCPUs, summing to 63 s.", "r²SCAN single point, 4 runs (spin-polarised): from 6 s (16 atoms, 36 k-points, light settings) to 38 s (16 atoms, 144 k-points) on 16 vCPUs, summing to 72 s.", "r²SCAN single point (16 atoms, 36 k-points, spin-polarised, light settings): 3 s on one H100 GPU.", "r²SCAN relaxation, 2 runs (spin-polarised, 5 steps): 14 s (8 atoms, 48 k-points) and 15 s (4 atoms, 144 k-points) on 4 vCPUs (Intel Xeon 6975P-C).", "r²SCAN relaxation (16 atoms, 36 k-points, spin-polarised, 5 steps): 21 s on 16 vCPUs (Intel Xeon).", "r²SCAN single point with band energies, 2 runs (16 atoms, 144 k-points, spin-polarised): 45 s (bands at 18 k-points) and 66 s (bands at 75 k-points) on 16 vCPUs.", "Together these used 62 vCPU-minutes and 3 s of an H100."]}}